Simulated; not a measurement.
{"material": "amorphous SiO₂/largely crystalline HfO₂ with an oxide layer of 50% Nb and 50% P", "family": "dipole layers between amorphous silica and largely crystalline hafnia", "design": {"dopant": "P", "codopant": "Nb", "share": 50}, "added_cations_1e14_per_cm2": {"Nb": 3.63, "P": 3.63}, "method": "Learned potentials made this structure. NEP89 quenched the two films, and PET-MAD relaxed them, and then, with every mass set to 25 u, melted the middle of the stack at 5000 K, held it at 3200 K for 4.5 ps, cooled it to 1400 K in 9 ps and then to 100 K, and relaxed it. r²SCAN at 500 eV (PAW, Γ point, dipole correction) then relaxed it for up to 12 steps, towards 0.12 eV/Å. Atoms tagged 0 stayed where the potentials put them, and those tagged 2 moved as one body. The undoped stacks' and crystalline oxides' values were calculated beforehand in the DFT code, with the same PAW files. A threshold shift is the vacuum step of a blank, which is the same stack with a layer of HfO₂, less this stack's. In trials with P alone, no chain of bonds joined the silica to the hafnia in 3 of 16 cells. The shift of such a cell is that of two separate faces with the oxide between them, and not of a bonded gate stack.", "check_against_measurements": "This method missed its check: for six elements, differences between mean shifts were 0.32 V off, where 0.25 was allowed and predicting no change gives 0.44. That supports a large change's direction, and not its size. The other quantities are unchecked. No measured shift was compared for Nb. No measured shift was compared for P.", "limits": "There is no silicon channel, gate metal or fixed charge, and the layer was put at the interface by hand. The potentials have no explicit long-range electrostatics. PET-MAD's energies favour large dipoles more than r²SCAN's do, so it probably exaggerates differences between layers. The slab's free faces can set its gap. The melt's height is fixed by an assumed volume for each oxide, which the added thickness mostly repeats.", "note": "This is one small glass. Its step scatters from glass to glass by 0.6 to 1.2 V, depending on the layer, so only the mean of many is a prediction. A state's shares are as the DFT code divides it among the atoms, and another division would give other shares.", "zero_of_the_shifts": "The blank only adds HfO₂ to HfO₂, which should shift nothing, yet its vacuum step lies 0.26 ± 0.05 V from that of the stack with no layer, for an unknown cause. So the zero of these shifts is unsure by about that much, and those from the blank were mostly more negative than the measured ones.", "threshold_shift_of_all_cells_V": {"mean": -0.368, "standard_error": 0.099, "cells": 125, "mean_from_the_stack_with_no_layer": -0.098}, "r2SCAN": {"vacuum_step_hafnia_less_silica_eV": -0.988, "slab_gap_eV": 3.028, "highest_filled_state_shares": {"O": 0.95, "Si": 0.0, "Hf": 0.05, "P": 0.0, "Nb": 0.0}, "lowest_empty_state_shares": {"O": 0.31, "Si": 0.0, "Hf": 0.04, "P": 0.01, "Nb": 0.64}, "threshold_shift_V": -0.689, "largest_force_left_eV_per_angstrom": 0.3, "dopants": {"Nb": {"effective_coordination_number": 4.59, "oxygen_bond_angstrom": 1.931, "share_of_its_oxygens_on_Si": 0.15, "share_of_its_oxygens_on_Hf": 0.6}, "P": {"effective_coordination_number": 3.97, "oxygen_bond_angstrom": 1.538, "share_of_its_oxygens_on_Si": 0.06, "share_of_its_oxygens_on_Hf": 0.75}}, "Si_O_Si_bridges": 46, "oxygens_on_one_Si": 4, "O_O_bonds": 0}, "structure_from_the_learned_potentials": {"cell_angstrom": [10.5, 10.5, 30.0], "elements": "O O O O Si O O Si Si Si O O Si O O O O Si Si O O O O O Si Si O Si O O O O O Si Si Si O Si Si Si Si O O O O O O Si O O O O O O O O O O Si Si Si O O Si O O Si O O O Si O O O Hf O O Hf O O O Hf O O Hf O Hf Hf O O O O Hf Hf Hf O O O Hf Hf O O O O O O O Hf Hf Hf Hf O O Hf Hf O O O O Hf O O Hf Hf O Hf O Hf O O O Hf O O O O O O Hf O O O O O O O P O O Nb O O P O O Nb O O Nb O O O O P O O Nb P O O O O", "tags": "0100101111100111011011101001101010000000011100100110101000010000011011102121121212222122211211122112222222111111122211111211211212121212222212111111111111111111111111111111", "positions_angstrom": [[6.782, 2.084, 7.4], [9.397, 8.522, 10.496], [2.41, 1.189, 8.198], [6.141, 0.869, 5.161], [1.464, 6.484, 11.834], [6.708, 7.78, 6.429], [5.606, 7.239, 12.168], [1.732, 1.583, 12.209], [10.211, 5.362, 9.697], [6.313, 8.563, 11.52], [2.903, 2.725, 12.16], [4.824, 8.987, 5.282], [7.979, 6.825, 6.847], [5.316, 2.036, 11.856], [4.758, 6.053, 9.89], [0.881, 6.331, 10.32], [10.348, 5.186, 8.082], [2.393, 0.425, 9.609], [8.362, 7.521, 9.743], [9.706, 1.882, 7.803], [1.382, 1.038, 10.698], [7.591, 9.44, 12.064], [8.772, 6.007, 10.144], [5.014, 4.557, 7.598], [5.205, 0.713, 10.942], [10.426, 5.354, 6.467], [1.465, 5.712, 6.015], [10.396, 3.908, 12.197], [2.116, 9.368, 9.252], [2.702, 5.34, 8.293], [10.228, 3.98, 10.577], [10.083, 3.88, 5.911], [0.47, 2.485, 12.643], [9.359, 0.531, 8.637], [7.016, 2.098, 5.788], [4.957, 0.007, 5.889], [5.346, 5.989, 5.339], [6.513, 0.741, 8.258], [1.21, 9.049, 7.921], [5.143, 7.518, 5.949], [9.977, 2.309, 6.257], [6.853, 7.99, 10.094], [9.9, 10.171, 12.622], [0.733, 5.248, 12.643], [9.336, 6.486, 5.972], [7.905, 10.429, 8.276], [3.808, 0.722, 10.215], [2.366, 6.455, 7.166], [0.948, 1.643, 5.922], [5.204, 9.726, 11.566], [6.298, 0.992, 9.81], [7.331, 5.355, 7.036], [1.256, 7.968, 12.493], [8.602, 1.874, 5.448], [4.02, 3.595, 9.912], [1.222, 7.476, 7.711], [6.362, 3.542, 5.388], [3.753, 7.246, 6.812], [2.174, 0.802, 6.602], [4.616, 6.105, 11.528], [5.979, 4.816, 6.317], [10.334, 9.829, 8.196], [5.356, 10.391, 7.486], [4.13, 4.898, 8.914], [1.809, 9.721, 6.574], [3.064, 6.367, 11.867], [4.283, 3.255, 11.51], [3.577, 0.885, 5.781], [9.207, 0.612, 10.286], [4.915, 4.618, 12.132], [8.989, 9.863, 11.316], [8.545, 7.534, 8.167], [7.624, 5.708, 23.013], [9.057, 7.227, 20.914], [2.372, 6.827, 23.309], [0.693, 5.494, 19.956], [2.512, 6.7, 17.6], [9.374, 1.576, 23.311], [2.684, 7.121, 21.151], [7.622, 8.234, 22.821], [5.889, 8.508, 16.904], [4.122, 4.244, 24.409], [4.114, 2.987, 22.826], [5.872, 8.2, 24.772], [2.372, 1.578, 23.311], [9.329, 4.309, 20.949], [5.874, 6.826, 23.304], [4.121, 9.493, 24.407], [2.375, 5.393, 24.839], [9.112, 2.238, 17.321], [5.533, 3.308, 16.873], [0.619, 8.234, 22.823], [7.462, 8.493, 20.754], [2.599, 5.878, 19.564], [4.082, 3.07, 20.725], [5.875, 5.392, 24.833], [0.62, 2.984, 22.828], [7.332, 2.164, 19.019], [5.877, 0.542, 19.418], [5.873, 1.576, 23.309], [9.373, 2.948, 24.781], [2.37, 8.2, 24.779], [5.872, 0.14, 24.836], [2.373, 0.142, 24.837], [4.122, 0.461, 23.017], [7.622, 2.984, 22.825], [6.019, 7.038, 21.146], [9.881, 6.625, 15.932], [7.554, 3.291, 20.772], [0.839, 3.484, 20.84], [5.858, 5.78, 19.54], [2.038, 4.188, 18.25], [7.264, 7.475, 18.875], [0.622, 9.489, 24.408], [7.623, 9.488, 24.406], [9.373, 0.139, 24.838], [2.656, 9.811, 20.815], [3.487, 7.398, 15.568], [5.817, 1.767, 21.109], [3.906, 8.38, 17.476], [4.475, 9.759, 18.831], [7.623, 0.459, 23.019], [0.409, 3.364, 17.217], [9.267, 1.119, 19.104], [9.372, 8.197, 24.775], [9.32, 5.792, 19.543], [5.732, 9.631, 20.979], [7.624, 4.242, 24.406], [5.808, 4.321, 21.01], [9.372, 5.391, 24.835], [3.519, 4.894, 16.129], [0.623, 4.241, 24.412], [2.627, 4.466, 21.036], [5.871, 2.952, 24.777], [6.486, 0.732, 17.108], [0.623, 0.458, 23.018], [0.625, 5.706, 23.019], [2.371, 2.951, 24.783], [9.374, 6.825, 23.306], [4.114, 8.236, 22.823], [2.341, 2.033, 21.182], [4.122, 5.71, 23.018], [10.228, 3.459, 15.234], [0.166, 8.091, 17.17], [8.598, 5.317, 14.994], [10.074, 7.968, 14.458], [6.814, 7.376, 17.328], [6.015, 6.08, 17.388], [2.241, 9.499, 17.363], [3.596, 3.299, 17.462], [7.76, 2.926, 15.074], [7.584, 4.782, 19.247], [0.744, 9.504, 17.044], [9.178, 1.718, 21.045], [0.639, 10.035, 15.587], [0.633, 9.31, 13.686], [4.265, 2.062, 18.878], [2.248, 2.39, 16.614], [3.929, 8.686, 20.79], [4.243, 7.31, 19.21], [8.091, 7.409, 16.542], [7.828, 10.136, 19.556], [10.499, 10.39, 18.046], [2.714, 6.19, 16.11], [1.332, 5.966, 15.506], [8.971, 3.869, 13.049], [7.128, 2.363, 16.913], [8.892, 3.876, 14.612], [4.245, 4.636, 19.073], [1.918, 0.302, 13.184], [9.958, 5.203, 17.552], [0.304, 2.533, 19.119]]}, "structure_after_r2SCAN": {"cell_angstrom": [10.5, 10.5, 30.0], "elements": "O O O O Si O O Si Si Si O O Si O O O O Si Si O O O O O Si Si O Si O O O O O Si Si Si O Si Si Si Si O O O O O O Si O O O O O O O O O O Si Si Si O O Si O O Si O O O Si O O O Hf O O Hf O O O Hf O O Hf O Hf Hf O O O O Hf Hf Hf O O O Hf Hf O O O O O O O Hf Hf Hf Hf O O Hf Hf O O O O Hf O O Hf Hf O Hf O Hf O O O Hf O O O O O O Hf O O O O O O O P O O Nb O O P O O Nb O O Nb O O O O P O O Nb P O O O O", "tags": "0100101111100111011011101001101010000000011100100110101000010000011011102121121212222122211211122112222222111111122211111211211212121212222212111111111111111111111111111111", "positions_angstrom": [[6.782, 2.084, 7.4], [9.473, 8.536, 10.45], [2.41, 1.189, 8.198], [6.141, 0.869, 5.161], [1.473, 6.56, 11.826], [6.708, 7.78, 6.429], [5.638, 7.292, 12.15], [1.679, 1.709, 12.212], [10.244, 5.409, 9.686], [6.42, 8.613, 11.567], [2.849, 2.85, 12.165], [4.824, 8.987, 5.282], [7.979, 6.825, 6.847], [5.265, 2.092, 11.863], [4.778, 6.065, 9.868], [0.894, 6.406, 10.305], [10.348, 5.186, 8.082], [2.392, 0.442, 9.624], [8.4, 7.548, 9.745], [9.706, 1.882, 7.803], [1.41, 1.134, 10.696], [7.758, 9.391, 12.12], [8.799, 6.032, 10.151], [5.014, 4.557, 7.598], [5.219, 0.756, 10.962], [10.426, 5.354, 6.467], [1.465, 5.712, 6.015], [10.379, 4.012, 12.149], [2.093, 9.386, 9.263], [2.702, 5.34, 8.293], [10.322, 4.017, 10.523], [10.083, 3.88, 5.911], [0.384, 2.58, 12.652], [9.359, 0.531, 8.637], [7.016, 2.098, 5.788], [4.957, 0.007, 5.889], [5.346, 5.989, 5.339], [6.513, 0.741, 8.258], [1.21, 9.049, 7.921], [5.143, 7.518, 5.949], [9.977, 2.309, 6.257], [6.909, 8.058, 10.115], [10.166, 10.256, 12.445], [0.776, 5.299, 12.619], [9.336, 6.486, 5.972], [7.905, 10.429, 8.276], [3.815, 0.613, 10.263], [2.366, 6.455, 7.166], [0.948, 1.643, 5.922], [5.371, 9.827, 11.677], [6.269, 1.05, 9.795], [7.331, 5.355, 7.036], [1.217, 7.983, 12.576], [8.602, 1.874, 5.448], [4.009, 3.606, 9.912], [1.222, 7.476, 7.711], [6.362, 3.542, 5.388], [3.753, 7.246, 6.812], [2.174, 0.802, 6.602], [4.63, 6.174, 11.504], [5.979, 4.816, 6.317], [10.334, 9.829, 8.196], [5.356, 10.391, 7.486], [4.13, 4.898, 8.914], [1.809, 9.721, 6.574], [3.08, 6.486, 11.814], [4.251, 3.322, 11.522], [3.577, 0.885, 5.781], [9.209, 0.628, 10.27], [4.885, 4.689, 12.132], [9.108, 9.864, 11.309], [8.545, 7.534, 8.167], [7.028, 6.762, 22.708], [8.438, 8.222, 20.575], [1.776, 7.882, 23.004], [0.099, 6.451, 19.582], [2.051, 7.515, 17.3], [8.778, 2.63, 23.006], [2.044, 8.162, 20.859], [7.026, 9.289, 22.516], [5.304, 9.522, 16.434], [3.526, 5.298, 24.104], [3.518, 4.041, 22.521], [5.276, 9.254, 24.467], [1.776, 2.633, 23.006], [8.736, 5.308, 20.596], [5.278, 7.88, 22.999], [3.525, 10.547, 24.102], [1.779, 6.448, 24.534], [8.582, 3.075, 17.068], [5.087, 4.273, 16.616], [0.023, 9.288, 22.518], [6.857, 9.488, 20.453], [1.998, 6.86, 19.313], [3.506, 4.077, 20.432], [5.279, 6.446, 24.528], [0.024, 4.039, 22.523], [6.791, 3.129, 18.727], [5.288, 1.534, 19.106], [5.277, 2.631, 23.004], [8.777, 4.003, 24.476], [1.774, 9.255, 24.474], [5.276, 1.195, 24.531], [1.777, 1.197, 24.532], [3.526, 1.516, 22.712], [7.026, 4.038, 22.52], [5.426, 8.059, 20.838], [9.183, 7.296, 15.694], [6.963, 4.288, 20.45], [0.248, 4.446, 20.523], [5.253, 6.788, 19.264], [1.518, 5.091, 17.958], [6.637, 8.508, 18.468], [0.026, 10.544, 24.103], [7.027, 10.543, 24.101], [8.777, 1.193, 24.532], [2.06, 10.874, 20.48], [2.425, 8.346, 15.14], [5.244, 2.789, 20.81], [3.355, 9.257, 17.196], [3.934, 10.688, 18.458], [7.027, 1.514, 22.714], [-0.07, 4.2, 16.963], [8.719, 2.022, 18.837], [8.776, 9.252, 24.47], [8.73, 6.784, 19.21], [5.115, 10.644, 20.662], [7.028, 5.297, 24.101], [5.228, 5.342, 20.724], [8.775, 6.446, 24.53], [3.034, 5.839, 15.736], [0.027, 5.295, 24.107], [2.024, 5.465, 20.756], [5.275, 4.006, 24.472], [5.924, 1.641, 16.873], [0.027, 1.512, 22.713], [0.028, 6.761, 22.714], [1.775, 4.005, 24.478], [8.778, 7.88, 23.001], [3.518, 9.291, 22.518], [1.765, 3.042, 20.88], [3.526, 6.764, 22.713], [9.839, 4.01, 14.998], [-0.574, 8.725, 17.108], [8.287, 5.898, 14.483], [9.751, 8.506, 14.278], [6.125, 8.353, 16.956], [5.113, 7.213, 17.118], [1.546, 10.071, 17.55], [3.121, 4.273, 17.162], [7.333, 3.602, 14.74], [6.96, 5.813, 18.921], [0.125, 10.109, 16.974], [8.607, 2.739, 20.755], [0.331, 10.474, 15.494], [0.764, 9.455, 13.724], [3.749, 3.033, 18.601], [1.832, 3.292, 16.344], [3.302, 9.722, 20.482], [3.607, 8.305, 18.972], [7.331, 8.052, 16.115], [7.242, 11.123, 19.308], [9.809, 11.129, 17.764], [2.034, 6.989, 15.828], [0.645, 6.488, 15.454], [8.832, 4.16, 12.759], [6.627, 3.236, 16.6], [8.564, 4.414, 14.272], [3.669, 5.61, 18.802], [1.97, 0.479, 13.233], [9.283, 5.919, 17.284], [-0.191, 3.372, 18.836]]}, "run_times": ["melt and quench of 2 cells with the learned potential PET-MAD, 64 runs (172 atoms): 2,159 to 6,848 s each on 4 vCPUs (AMD EPYC, Intel Xeon).", "r²SCAN relaxation, 127 runs (172 atoms): 137 to 785 s each on 16 vCPUs (AMD EPYC, Intel Xeon).", "HSE06 single point, 4 runs (172 atoms): 536 to 922 s each on 16 vCPUs (AMD EPYC, Intel Xeon)."]}